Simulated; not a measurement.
{"title": "Diffusion of Re through HfC, by Hf vacancies", "series": ["Guests in HfC, on the Hf site", "Re in conducting carbides, on a metal's site"], "method": "Plane-wave PAW DFT in our DFT code, in a neutral periodic cell of the ideal crystal, of fixed size, at 0 K, with no zero-point energy or spin–orbit coupling. The learned potentials PET-MAD-S 1.6 and PET-OMat-S 1.0 proposed starting structures, and give none of the values. r²SCAN relaxed them with quicker settings: a 2×2×2 k-mesh, a smearing of 0.2 eV, coarser grids, larger cores for a host's late metals, and plane waves that fade out around 390 eV. r²SCAN's energies are single points at those structures, on a 5×5×5 mesh (interpolated from a coarser one) with that cutoff at 450 eV and a search for lower electronic and magnetic states, and are extrapolated from a smearing of 0.1 eV to none. PBEsol, RPBE and optB86b-vdW gave single points on the coarse mesh, with spin only where r²SCAN has moments and with those structures stretched to each one's own lattice, and take r²SCAN's correction for the mesh.", "search": "As the barrier was high, each potential led a search of its own. In the one that is kept, the potential found 86 forms and tried 400 paths between them. Over both, r²SCAN made 110 relaxations, screened the saddles that could matter by single points, and made 75 climbing-image elastic bands, from bent starts. No saddle's vibrations were calculated. The search allows one vacancy, within 6.0 Å of the guest, and at most one host atom on a wrong site, so it leaves out clusters of vacancies. This is diffusion through the perfect lattice, while in a real film grain boundaries are often much faster.", "definitions": "The migration barrier is the highest saddle of the lowest path found on which the guest can travel without end, over the defect's lowest form. The pair has to travel as a whole, so the vacancy must also get round the guest, or leave it and come back. A binding energy is positive where the two attract. The activation energies are the highest saddle over the lone guest on its site, with and without the cost of making the vacancy, and hold at low temperature while few guests are paired. But where a vacancy costs less than the binding energy, most guests on these sites are paired in equilibrium, so the one with equilibrium vacancies counts from the pair, and equals the migration barrier. Clusters aren't allowed for. A guest that prefers another sort of site has to pay that difference too. A removed host atom goes to a reservoir at either of two limits. Each is where the host meets that pure element (hexagonal close-packed Hf; diamond) or, if that comes first, where the other element's vacancies cost nothing. Each method has its own limits, which are named as in r²SCAN. These are outer bounds, which ignore antisites, the host's other compounds and any that the guest would form. A relaxation volume is by how much the defect would swell a free crystal, and directions are on the conventional cell's three axes.", "known_errors": "Against measurements, the main method's activation energies with equilibrium vacancies, taken at a pure element's chemical potential or midway between the two and not at these records' narrower limits, were 51% off on average (2.25 eV, and at worst 101% too high, for Mo in MoSi₂) for 10 cases in TiC, ZrC, NbC, NiAl, MoSi₂, TiSi₂, CoSi₂ and TiN, and 9 were too high. That misses our mark for the values. The other functionals erred alike. The cell's size and the search's limits explain a part. The rest, which wasn't tested, is probably that real samples are off stoichiometry, and diffuse by clusters of defects or along boundaries. So diffusion in a real film may be many decades faster. The barrier wasn't checked apart from the other terms. In tests, a final mesh 1.6 times as dense moved 9 barriers by 0.01 eV on average (0.4% of their size, and 0.03 eV at most), and 21 vacancies' formation energies by 0.03 eV on average (1.4% of their size, and 0.13 eV at most). Cells of twice the size moved 14 barriers by 0.09 eV on average (3.0% of their size, and 0.39 eV at most), and 12 vacancies' formation energies by 0.07 eV on average (2.3% of their size, and 0.29 eV at most). VASP in our DFT code's place moved 7 barriers by 0.01 eV on average (0.3% of their size, and 0.02 eV at most), and 4 vacancies' formation energies by 0.01 eV on average (0.3% of their size, and 0.02 eV at most). The search can miss a lower path or form. Of 53 routes that a test searched again, twice as hard and with other potentials, 4 ended with a saddle or a resting form over 0.1 eV lower, and 2 with one that much higher, by up to 23% of the barrier. Binding energies are less sure in proportion. The denser mesh moved 7 of them by 0.03 eV on average (9% of their size, and 0.06 eV at most), and the larger cells moved 10 by 0.04 eV (10%, and 0.14 eV at most).", "host": {"name": "HfC", "structure": "rock salt", "space_group": "Fm-3m (225)", "r²SCAN lattice constants, Å": [4.641, 4.641, 4.641], "r²SCAN bulk modulus, GPa": 245, "supercell": "128 sites, at least 13.13 Å from their images", "formation energy, eV per atom": {"r²SCAN": -1.14, "PBEsol": -1.0, "RPBE": -0.97, "optB86b-vdW": -1.05}, "r²SCAN mean Bader charges, e": {"Hf": 2.07, "C": -2.07}, "r²SCAN chemical potentials, in eV from the pure elements'": {"Hf-rich (where C vacancies cost nothing)": {"Hf": -0.84, "C": -1.44}, "C-rich": {"Hf": -2.28, "C": 0.0}}}, "values": {"migration barrier, eV": {"r²SCAN": 5.5, "PBEsol": 5.31, "RPBE": 5.19, "optB86b-vdW": 5.24}, "vacancy's formation energy, eV": {"against pure Hf": {"r²SCAN": 9.13, "PBEsol": 9.01, "RPBE": 8.19, "optB86b-vdW": 9.04}, "Hf-rich (where C vacancies cost nothing)": {"r²SCAN": 8.29, "RPBE": 7.36, "optB86b-vdW": 8.36}, "C-rich": {"r²SCAN": 6.85, "RPBE": 6.24, "optB86b-vdW": 6.94}}, "activation energy with equilibrium vacancies, eV": {"Hf-rich (where C vacancies cost nothing)": {"r²SCAN": 12.61, "PBEsol": 12.44, "RPBE": 11.41, "optB86b-vdW": 12.52}, "C-rich": {"r²SCAN": 11.17, "PBEsol": 11.23, "RPBE": 10.29, "optB86b-vdW": 11.1}}, "the lone vacancy": "It rebuilds itself, which gains 0.72 eV in r²SCAN with the quicker settings. Empty or shared sites: Hf, C. An atom of C lies off the sites, 1.35 Å from an atom of C.", "binding energy of the lowest pair, eV": {"r²SCAN": 1.18, "PBEsol": 1.08, "RPBE": 1.14, "optB86b-vdW": 1.08}, "activation energy at a fixed concentration of vacancies, eV": {"r²SCAN": 4.32, "RPBE": 4.05, "optB86b-vdW": 4.16}, "the path's highest hop that moves the guest": {"in which": "the guest moves 2.92 Å", "its top over the lowest pair, eV": {"r²SCAN": 5.5, "PBEsol": 5.19, "RPBE": 5.12, "optB86b-vdW": 5.14}}, "directions": "That barrier is for travel in all three dimensions."}, "rates": {"about": "Each is log₁₀ of a rate in s⁻¹, as ν exp(−E/kT) with that functional's energy. ν is 4 THz, the frequency in a sine-shaped well of the limiting hop's r²SCAN height, length and mass. That leaves out the entropy and the number of equivalent hops, which can add two or more decades, and an error of 0.1 eV is 0.75 decades at 400 °C.", "one pair's passages over the highest saddle": {"100 °C": {"r²SCAN": -61.6, "PBEsol": -59.1, "RPBE": -57.5, "optB86b-vdW": -58.1}, "400 °C": {"r²SCAN": -28.6, "PBEsol": -27.1, "RPBE": -26.3, "optB86b-vdW": -26.6}, "800 °C": {"r²SCAN": -13.2, "PBEsol": -12.3, "RPBE": -11.8, "optB86b-vdW": -12.0}}}, "the lowest form, in r²SCAN": {"form": "The guest is on a site of Hf, 0.31 Å from its centre. Empty or shared sites: C (2.6 Å from the guest), Hf (3.4 Å from the guest). An atom of C (4.1 Å from the guest) lies off the sites, 1.35 Å from an atom of C.", "guest's nearest atoms' distances, Å": {"C": [1.95, 2.02, 2.21, 2.21, 2.5]}, "guest's Bader charge, e": 1.12, "guest's Bader volume, Å³": 16.1, "guest's moment, μB": 0.0, "relaxation volume, Å³": -3.6, "atoms around the guest (x y z from it, Å)": "C 0.17 -1.94 0.00; C -2.01 0.16 -0.01; C 0.26 0.16 2.18; C 0.28 0.15 -2.19; C 0.25 2.49 0.00; Hf -2.13 -2.19 0.00; Hf -2.07 0.17 2.32; Hf 0.22 -2.13 -2.29; Hf -2.08 0.17 -2.34; Hf 0.31 -2.13 2.30; Hf -2.06 2.51 0.00; Hf 0.26 2.48 -2.28; Hf 0.26 2.48 2.28"}, "the highest saddle, in r²SCAN": {"on a hop in which": "the guest moves 2.92 Å", "guest's nearest atoms' distances, Å": {"C": [1.84, 2.14, 2.26]}, "guest's Bader charge, e": 0.54, "guest's Bader volume, Å³": 19.5, "guest's moment, μB": 0.0, "relaxation volume, Å³": -2.6, "atoms around the guest (x y z from it, Å)": "C -0.32 1.26 -1.30; C 1.47 1.11 1.08; C 1.77 -0.97 -1.01; C 0.21 1.77 1.67; Hf 2.19 -1.19 1.18; Hf 2.09 1.28 -1.31; Hf -2.71 -1.09 1.05; C -2.66 -1.09 -1.19; C -2.71 1.17 1.06; Hf -2.67 1.17 -1.22; C -0.25 1.25 3.07; C -0.24 3.18 1.16"}, "path": {"about": "Energies here are r²SCAN's with the quicker settings, over form A, which is the lowest with the final ones. These hops can be repeated without end, and each round advances the guest by 1.64 Å along [0 1 1] on average.", "forms": {"A": {"energy, eV": 0.0, "form": "The guest is on a site of Hf, 0.31 Å from its centre. Empty or shared sites: C (2.6 Å from the guest), Hf (3.4 Å from the guest). An atom of C (4.1 Å from the guest) lies off the sites, 1.35 Å from an atom of C."}, "B": {"energy, eV": 0.12, "form": "The guest is on a site of Hf, 0.32 Å from its centre. Empty or shared sites: C (2.6 Å from the guest), Hf (3.4 Å from the guest). An atom of C (4.1 Å from the guest) lies off the sites, 1.34 Å from an atom of C."}, "C": {"energy, eV": 0.77, "form": "The guest is on a site of Hf, 0.27 Å from its centre. Empty or shared sites: C (2.5 Å from the guest), Hf (3.5 Å from the guest). An atom of C (3.6 Å from the guest) lies off the sites, 1.52 Å from an atom of C."}, "D": {"energy, eV": 0.48, "form": "The guest is on a site of Hf, 0.32 Å from its centre. Empty or shared sites: C (2.6 Å from the guest), Hf (3.6 Å from the guest). An atom of C (3.1 Å from the guest) lies off the sites, 1.34 Å from an atom of C."}, "E": {"energy, eV": 1.69, "form": "The guest is on a site of Hf, 0.36 Å from its centre. Empty or shared sites: C (2.6 Å from the guest), Hf (3.6 Å from the guest). An atom of C (2.1 Å from the guest) lies off the sites, 1.34 Å from an atom of C."}, "F": {"energy, eV": 0.8, "form": "The guest is on a site of Hf, 0.26 Å from its centre. Empty site: Hf (3.0 Å from the guest)."}, "G": {"energy, eV": 3.66, "form": "The guest is on a site of Hf, 0.26 Å from its centre. Empty or shared sites: Hf (3.0 Å from the guest), C (4.9 Å from the guest). An atom of C (6.3 Å from the guest) lies off the sites, 1.44 Å from an atom of C."}, "H": {"energy, eV": 3.45, "form": "The guest is on a site of Hf, 0.25 Å from its centre. Empty or shared sites: Hf (3.0 Å from the guest), C (4.9 Å from the guest). An atom of C (6.5 Å from the guest) lies off the sites, 1.55 Å from an atom of C."}, "I": {"energy, eV": 0.9, "form": "The guest is on a site of Hf, 0.06 Å from its centre. Empty or shared sites: C (5.2 Å from the guest), Hf (5.7 Å from the guest). An atom of C (6.8 Å from the guest) lies off the sites, 1.35 Å from an atom of C."}, "J": {"energy, eV": 1.61, "form": "The guest is on a site of Hf, 0.09 Å from its centre. Empty site: Hf (5.6 Å from the guest)."}, "K": {"energy, eV": 1.82, "form": "The guest is on a site of Hf, 0.57 Å from its centre. Empty or shared sites: C (2.7 Å from the guest), Hf (3.4 Å from the guest). An atom of C (2.0 Å from the guest) lies off the sites, 1.57 Å from an atom of C."}, "L": {"energy, eV": 3.61, "form": "The guest is on a site of Hf, 0.6 Å from its centre. Empty or shared sites: C (2.2 Å from the guest), Hf (2.9 Å from the guest). An atom of C (2.0 Å from the guest) lies off the sites, 1.55 Å from an atom of C."}, "M": {"energy, eV": 0.29, "form": "The guest is on a site of Hf, 0.31 Å from its centre. Empty or shared sites: C (2.6 Å from the guest), Hf (3.4 Å from the guest). An atom of C (4.3 Å from the guest) lies off the sites, 1.52 Å from an atom of C."}}, "hops": [{"from": "A", "to": "B", "in which": "an atom of C moves 1.27 Å", "top, eV": 0.52}, {"from": "B", "to": "C", "in which": "an atom of C moves 0.73 Å", "top, eV": 0.96}, {"from": "C", "to": "D", "in which": "an atom of C moves 0.74 Å", "top, eV": 0.96}, {"from": "D", "to": "E", "in which": "an atom of C moves 1.11 Å", "top, eV": 1.81}, {"from": "E", "to": "F", "in which": "an atom of C moves 1.73 Å", "top, eV": 3.26}, {"from": "F", "to": "G", "in which": "an atom of C moves 1.69 Å", "top, eV": 4.12}, {"from": "G", "to": "H", "in which": "an atom of C moves 0.63 Å", "top, eV": 3.76}, {"from": "H", "to": "I", "in which": "an atom of Hf moves 3.36 Å", "top, eV": 5.4}, {"from": "I", "to": "J", "in which": "an atom of C moves 2.66 Å", "top, eV": 4.63}, {"from": "J", "to": "I", "in which": "an atom of C moves 2.66 Å", "top, eV": 4.63}, {"from": "I", "to": "H", "in which": "an atom of Hf moves 3.36 Å", "top, eV": 5.4}, {"from": "H", "to": "G", "in which": "an atom of C moves 0.63 Å", "top, eV": 3.76}, {"from": "G", "to": "F", "in which": "an atom of C moves 1.69 Å", "top, eV": 4.12}, {"from": "F", "to": "K", "in which": "an atom of C moves 1.83 Å", "top, eV": 2.59}, {"from": "K", "to": "L", "in which": "an atom of C moves 1.49 Å", "top, eV": 3.7}, {"from": "L", "to": "M", "in which": "the guest moves 2.92 Å", "top, eV": 5.5}, {"from": "M", "to": "B", "in which": "an atom of C moves 0.72 Å", "top, eV": 0.53}, {"from": "B", "to": "A", "in which": "an atom of C moves 1.27 Å", "top, eV": 0.52}]}, "run_times": ["r²SCAN relaxation of the perfect supercell, in our DFT code (128 atoms): 133 s on 16 vCPUs (AMD EPYC).", "r²SCAN single points at the full cutoff, on the fine mesh with a search for lower electronic states, and on the coarse mesh, in our DFT code, 2 runs (127 to 128 atoms): 469 to 802 s each on 32 vCPUs (AMD EPYC, Intel Xeon).", "single points in PBEsol, RPBE, optB86b-vdW, in our DFT code, 2 runs (127 to 128 atoms): 216 to 237 s each on 8 vCPUs (AMD EPYC).", "relaxations of a reference crystal or molecule in each functional, in our DFT code, 8 runs (2 to 8 atoms): 5 to 24 s each on 8 vCPUs (AMD EPYC).", "a search for forms and paths with the learned potential PET-OMat-S 1.0, which only proposes structures (127 atoms): 2,589 s on 8 vCPUs (AMD EPYC).", "a stretch of the search for the lowest path, which is many r²SCAN relaxations and elastic bands, in our DFT code, 2 runs (127 atoms): 801 to 1,976 s each on one H100.", "a search for forms and paths with the learned potential PET-MAD-S 1.6, which only proposes structures (127 atoms): 6,723 s on 8 vCPUs (Intel Xeon).", "r²SCAN single points at the full cutoff, on the fine mesh with a search for lower electronic states, and on the coarse mesh, in our DFT code, 5 runs (127 to 128 atoms): 43 to 50 s each on one H100.", "single points in PBEsol, RPBE, optB86b-vdW, in our DFT code, 2 runs (127 to 128 atoms): 16 to 33 s each on one H100.", "a search for single sites' forms with the learned potential PET-OMat-S 1.0, which only proposes structures, 2 runs (127 to 128 atoms): 67 to 692 s each on 4 vCPUs (AMD EPYC, Intel Xeon).", "r²SCAN relaxations of one site, in our DFT code, 2 runs (127 to 128 atoms): 433 to 1,408 s each on 8 vCPUs (AMD EPYC, AMD EPYC 9755)."]}